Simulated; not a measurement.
{"formula": "TaNb3Ru4", "space_group": "P4/mmm", "property": "surface energy and work function", "of": {"face": "(1 0 4)", "termination": "2 Ru, with TaNb3 at 0.09 Å beneath it as cut"}, "method": {"name": "r²SCAN on a slab", "program": "dft", "known_error": "In our r²SCAN tests, work functions were 0.2 eV too low on average and up to 0.7 (37 faces of 16 crystals), and five elements' mean surface energies within 21% of measurement; compounds' are untested."}, "notes": ["The surface stress is rough: in our test on one face of a metal, it went from 0.8 to 1.9 N/m with the mesh and the thickness.", "The cut breaks 21.5 Nb–Ru (2.67 to 2.83 Å), 10.8 Ru–Ru (3.05 to 3.16 Å), 9.0 Nb–Nb (3.05 to 3.41 Å), 7.2 Ta–Ru (2.67 Å), 3.6 Ta–Nb (3.41 Å) and 1.8 Ta–Ta (3.05 Å) bonds per nm², for the two new faces together.", "The slab is bare and stoichiometric. A learned potential (PET-OMat) chose its cut and starting positions, from which r²SCAN relaxed it, with its middle held. A reconstruction may have been missed, and no other thickness was tried.", "The values leave out spin–orbit coupling."], "caution": "Some of these results are doubtful; see the notes after them.", "structure": {"cell": {"a": 3.047, "c": 13.658}, "sites": [["Ta", "1a", 0, 0, 0], ["Nb", "1b", 0, 0, 0.5], ["Nb", "2g", 0, 0, 0.25], ["Ru", "2h", 0.5, 0.5, 0.1151], ["Ru", "2h", 0.5, 0.5, 0.3842]], "relaxed_in": "r²SCAN", "starting_structure": "a calculated one from the Alexandria database", "slab": {"atoms": 40, "thickness_A": 11.4, "surface_cell": {"a": 3.05, "b": 18.31, "gamma": 90.0}}}, "values": {"surface_energy_J_per_m2": 2.06, "work_function_eV": 4.46, "tensile_surface_stress_averaged_over_directions_N_per_m": 3.6, "outer_atoms_move_out_from_slab_middle_A": {"Ru": -0.41}}, "ground_state": {"method": "r²SCAN", "program": "dft", "energy_above_hull_meV_per_atom": 61, "magnetic_order": "none"}, "notes_on_the_results": {"notes": ["Relaxed in the learned potential, the crystal itself gains a little by distorting, which may have lowered this surface energy by up to 0.12 J/m²."]}, "run_times": {"this_property": ["The learned potential PET-OMat, first guess at the structure, which DFT may not use (8 atoms): 12 s on 4 vCPUs (AMD EPYC).", "The learned potential PET-OMat, screening and relaxations of candidate slabs, 3 runs (at most 112 atoms): from 30 s (1 face) to 3.4 min (15 faces) on 16 vCPUs, summing to 4.6 min.", "r²SCAN relaxation in a fixed cell, 5 runs (cell with vacuum): from 37 s (16 atoms, 81 k-points, 6 steps) to 5.2 min (40 atoms, 24 k-points, 7 steps) on 16 vCPUs (AMD EPYC), summing to 14 min.", "r²SCAN relaxation in a fixed cell (8 atoms, 144 k-points, cell with vacuum, 5 steps): 65 s on 4 vCPUs (AMD EPYC).", "r²SCAN single point, 5 runs: from 10 s (16 atoms, 845 k-points) to 90 s (32 atoms, 72 k-points, cell with vacuum) on 16 vCPUs, summing to 5.5 min.", "r²SCAN single point, 5 runs: from 21 s (8 atoms, 1,620 k-points) to 48 s (16 atoms, 169 k-points, cell with vacuum) on 4 vCPUs (AMD EPYC), summing to 2.8 min.", "Together these used 6.8 vCPU-hours.", "These runs were for 6 cuts of its faces together."]}}